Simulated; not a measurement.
{"series": "A molecule breaks one of a surface atom's bonds (the etchant: HF; the proton's relay: none; the surface: Si(100)-(2×1), with one H on each dimer atom; the site: 1; the atom's end groups: H; the atom's bonds to the solid: 3; the kind of bond: one to the solid)", "what_changes": "the bond", "about": "These values are gathered from the members' own records, and the series may have further members that aren't given here. A pair of members is compared in the methods that have both. The methods disagree on it if two put it in opposite orders, each by more than any stated margin, and it's otherwise too close to tell if one is within that margin. Signs are counted likewise. A percentage is null where the mean size is within the margin. Agreement between methods doesn't show that they're right.", "quantities": [{"quantity": "the barrier from the lowest earlier minimum on the surface to the saddle, in eV", "methods_and_checks": ["Plane-wave PAW DFT on slabs in the DFT code, with no zero-point terms. A learned potential proposed the structures, r²SCAN+rVV10 converged them, and any other method is a single point on those. Where 17 saddles from the same search were set against experiments, mostly for small molecules on silicon and metals, r²SCAN+rVV10's energy from the gas was off by 0.38 eV on average (70% of their mean size), and too low in 16. Against seven measured activation energies of eliminations from silanes, halodisilanes and germanes in the gas, r²SCAN+rVV10 with zero-point terms was off by 0.18 eV on average (8%), and missed our mark on the changes between like reactions (0.28 eV off, or about 100% of their mean size). On those molecules ωB97M-V (7%) and CCSD(T) (5%) met our marks. The highest step of one atom's removal didn't predict the measured activation energies of eight whole etches of Si and SiO₂, and missed our mark. Three of those, all by halogens or their atoms, had a stage for which no path to a stable product was found, and the other five were off by 0.8 eV on average (about 80%). RPBE has no dispersion term, so can put a state that dispersion binds, as it does a large adsorbed molecule, far too high. The methods' agreement is therefore also counted without it. A value “on a cluster” is a hybrid's on the slab, corrected to the named method on a cluster that is cut from it, and so isn't independent of that hybrid's."], "members": [{"member": "to *Si (a back bond)", "note": "Its own record lists a doubt.", "r²SCAN+rVV10": 1.64, "CCSD(T) on a cluster": 1.98, "HSE06-D3(BJ)": 1.83, "rev-vdW-DF2": 1.53, "RPBE": 1.71, "ωB97M-V": 1.85}, {"member": "to *SiH (a dimer bond)", "note": "Its own record lists a doubt.", "r²SCAN+rVV10": 1.55, "CCSD(T) on a cluster": 1.83, "HSE06-D3(BJ)": 1.61, "rev-vdW-DF2": 1.44, "RPBE": 1.5, "ωB97M-V": 1.71}], "agreement": {"margin": 0.03, "all methods but CCSD(T) on a cluster and RPBE": {"on_each_member's_sign": {"agree": 2, "disagree": 0}, "on_each_pair's_order": {"agree": 1, "disagree": 0}}, "all methods": {"on_each_member's_sign": {"agree": 2, "disagree": 0}, "on_each_pair's_order": {"agree": 1, "disagree": 0}}, "HSE06-D3(BJ) against r²SCAN+rVV10": {"on_each_member's_sign": {"agree": 2, "disagree": 0}, "on_each_pair's_order": {"agree": 1, "disagree": 0}, "mean_difference": 0.125, "mean_absolute_difference_as_percent_of_the_mean_size": 7.8, "mean_absolute_difference_in_changes_between_members_as_percent_of_their_mean_size": 144.4}, "rev-vdW-DF2 against r²SCAN+rVV10": {"on_each_member's_sign": {"agree": 2, "disagree": 0}, "on_each_pair's_order": {"agree": 1, "disagree": 0}, "mean_difference": -0.11, "mean_absolute_difference_as_percent_of_the_mean_size": 6.9, "mean_absolute_difference_in_changes_between_members_as_percent_of_their_mean_size": 0.0}, "ωB97M-V against r²SCAN+rVV10": {"on_each_member's_sign": {"agree": 2, "disagree": 0}, "on_each_pair's_order": {"agree": 1, "disagree": 0}, "mean_difference": 0.185, "mean_absolute_difference_as_percent_of_the_mean_size": 11.6, "mean_absolute_difference_in_changes_between_members_as_percent_of_their_mean_size": 55.6}, "CCSD(T) on a cluster against r²SCAN+rVV10": {"on_each_member's_sign": {"agree": 2, "disagree": 0}, "on_each_pair's_order": {"agree": 1, "disagree": 0}, "mean_difference": 0.31, "mean_absolute_difference_as_percent_of_the_mean_size": 19.4, "mean_absolute_difference_in_changes_between_members_as_percent_of_their_mean_size": 66.7}, "RPBE against r²SCAN+rVV10": {"on_each_member's_sign": {"agree": 2, "disagree": 0}, "on_each_pair's_order": {"agree": 1, "disagree": 0}, "mean_difference": 0.01, "mean_absolute_difference_as_percent_of_the_mean_size": 3.8, "mean_absolute_difference_in_changes_between_members_as_percent_of_their_mean_size": 133.3}}}, {"quantity": "the largest rise on the whole way from the reactants to the products, any desorption included, in eV", "methods_and_checks": ["Plane-wave PAW DFT on slabs in the DFT code, with no zero-point terms. A learned potential proposed the structures, r²SCAN+rVV10 converged them, and any other method is a single point on those. Where 17 saddles from the same search were set against experiments, mostly for small molecules on silicon and metals, r²SCAN+rVV10's energy from the gas was off by 0.38 eV on average (70% of their mean size), and too low in 16. Against seven measured activation energies of eliminations from silanes, halodisilanes and germanes in the gas, r²SCAN+rVV10 with zero-point terms was off by 0.18 eV on average (8%), and missed our mark on the changes between like reactions (0.28 eV off, or about 100% of their mean size). On those molecules ωB97M-V (7%) and CCSD(T) (5%) met our marks. The highest step of one atom's removal didn't predict the measured activation energies of eight whole etches of Si and SiO₂, and missed our mark. Three of those, all by halogens or their atoms, had a stage for which no path to a stable product was found, and the other five were off by 0.8 eV on average (about 80%). RPBE has no dispersion term, so can put a state that dispersion binds, as it does a large adsorbed molecule, far too high. The methods' agreement is therefore also counted without it. A value “on a cluster” is a hybrid's on the slab, corrected to the named method on a cluster that is cut from it, and so isn't independent of that hybrid's."], "members": [{"member": "to *Si (a back bond)", "note": "Its own record lists a doubt.", "r²SCAN+rVV10": 1.64, "CCSD(T) on a cluster": 1.98, "HSE06-D3(BJ)": 1.83, "rev-vdW-DF2": 1.53, "RPBE": 1.75, "ωB97M-V": 1.85}, {"member": "to *SiH (a dimer bond)", "note": "Its own record lists a doubt.", "r²SCAN+rVV10": 1.55, "CCSD(T) on a cluster": 1.83, "HSE06-D3(BJ)": 1.61, "rev-vdW-DF2": 1.44, "RPBE": 1.54, "ωB97M-V": 1.71}], "agreement": {"margin": 0.03, "all methods but CCSD(T) on a cluster and RPBE": {"on_each_member's_sign": {"agree": 2, "disagree": 0}, "on_each_pair's_order": {"agree": 1, "disagree": 0}}, "all methods": {"on_each_member's_sign": {"agree": 2, "disagree": 0}, "on_each_pair's_order": {"agree": 1, "disagree": 0}}, "HSE06-D3(BJ) against r²SCAN+rVV10": {"on_each_member's_sign": {"agree": 2, "disagree": 0}, "on_each_pair's_order": {"agree": 1, "disagree": 0}, "mean_difference": 0.125, "mean_absolute_difference_as_percent_of_the_mean_size": 7.8, "mean_absolute_difference_in_changes_between_members_as_percent_of_their_mean_size": 144.4}, "rev-vdW-DF2 against r²SCAN+rVV10": {"on_each_member's_sign": {"agree": 2, "disagree": 0}, "on_each_pair's_order": {"agree": 1, "disagree": 0}, "mean_difference": -0.11, "mean_absolute_difference_as_percent_of_the_mean_size": 6.9, "mean_absolute_difference_in_changes_between_members_as_percent_of_their_mean_size": 0.0}, "ωB97M-V against r²SCAN+rVV10": {"on_each_member's_sign": {"agree": 2, "disagree": 0}, "on_each_pair's_order": {"agree": 1, "disagree": 0}, "mean_difference": 0.185, "mean_absolute_difference_as_percent_of_the_mean_size": 11.6, "mean_absolute_difference_in_changes_between_members_as_percent_of_their_mean_size": 55.6}, "CCSD(T) on a cluster against r²SCAN+rVV10": {"on_each_member's_sign": {"agree": 2, "disagree": 0}, "on_each_pair's_order": {"agree": 1, "disagree": 0}, "mean_difference": 0.31, "mean_absolute_difference_as_percent_of_the_mean_size": 19.4, "mean_absolute_difference_in_changes_between_members_as_percent_of_their_mean_size": 66.7}, "RPBE against r²SCAN+rVV10": {"on_each_member's_sign": {"agree": 2, "disagree": 0}, "on_each_pair's_order": {"agree": 1, "disagree": 0}, "mean_difference": 0.05, "mean_absolute_difference_as_percent_of_the_mean_size": 3.8, "mean_absolute_difference_in_changes_between_members_as_percent_of_their_mean_size": 133.3}}}, {"quantity": "the saddle's energy from the gas, in eV", "methods_and_checks": ["Plane-wave PAW DFT on slabs in the DFT code, with no zero-point terms. A learned potential proposed the structures, r²SCAN+rVV10 converged them, and any other method is a single point on those. Where 17 saddles from the same search were set against experiments, mostly for small molecules on silicon and metals, r²SCAN+rVV10's energy from the gas was off by 0.38 eV on average (70% of their mean size), and too low in 16. Against seven measured activation energies of eliminations from silanes, halodisilanes and germanes in the gas, r²SCAN+rVV10 with zero-point terms was off by 0.18 eV on average (8%), and missed our mark on the changes between like reactions (0.28 eV off, or about 100% of their mean size). On those molecules ωB97M-V (7%) and CCSD(T) (5%) met our marks. The highest step of one atom's removal didn't predict the measured activation energies of eight whole etches of Si and SiO₂, and missed our mark. Three of those, all by halogens or their atoms, had a stage for which no path to a stable product was found, and the other five were off by 0.8 eV on average (about 80%). RPBE has no dispersion term, so can put a state that dispersion binds, as it does a large adsorbed molecule, far too high. The methods' agreement is therefore also counted without it. A value “on a cluster” is a hybrid's on the slab, corrected to the named method on a cluster that is cut from it, and so isn't independent of that hybrid's."], "members": [{"member": "to *Si (a back bond)", "note": "Its own record lists a doubt.", "r²SCAN+rVV10": 1.41, "CCSD(T) on a cluster": 1.81, "HSE06-D3(BJ)": 1.65, "rev-vdW-DF2": 1.34, "RPBE": 1.75, "ωB97M-V": 1.64}, {"member": "to *SiH (a dimer bond)", "note": "Its own record lists a doubt.", "r²SCAN+rVV10": 1.32, "CCSD(T) on a cluster": 1.64, "HSE06-D3(BJ)": 1.43, "rev-vdW-DF2": 1.25, "RPBE": 1.54, "ωB97M-V": 1.5}], "agreement": {"margin": 0.03, "all methods but CCSD(T) on a cluster and RPBE": {"on_each_member's_sign": {"agree": 2, "disagree": 0}, "on_each_pair's_order": {"agree": 1, "disagree": 0}}, "all methods": {"on_each_member's_sign": {"agree": 2, "disagree": 0}, "on_each_pair's_order": {"agree": 1, "disagree": 0}}, "HSE06-D3(BJ) against r²SCAN+rVV10": {"on_each_member's_sign": {"agree": 2, "disagree": 0}, "on_each_pair's_order": {"agree": 1, "disagree": 0}, "mean_difference": 0.175, "mean_absolute_difference_as_percent_of_the_mean_size": 12.8, "mean_absolute_difference_in_changes_between_members_as_percent_of_their_mean_size": 144.4}, "rev-vdW-DF2 against r²SCAN+rVV10": {"on_each_member's_sign": {"agree": 2, "disagree": 0}, "on_each_pair's_order": {"agree": 1, "disagree": 0}, "mean_difference": -0.07, "mean_absolute_difference_as_percent_of_the_mean_size": 5.1, "mean_absolute_difference_in_changes_between_members_as_percent_of_their_mean_size": 0.0}, "ωB97M-V against r²SCAN+rVV10": {"on_each_member's_sign": {"agree": 2, "disagree": 0}, "on_each_pair's_order": {"agree": 1, "disagree": 0}, "mean_difference": 0.205, "mean_absolute_difference_as_percent_of_the_mean_size": 15.0, "mean_absolute_difference_in_changes_between_members_as_percent_of_their_mean_size": 55.6}, "CCSD(T) on a cluster against r²SCAN+rVV10": {"on_each_member's_sign": {"agree": 2, "disagree": 0}, "on_each_pair's_order": {"agree": 1, "disagree": 0}, "mean_difference": 0.36, "mean_absolute_difference_as_percent_of_the_mean_size": 26.4, "mean_absolute_difference_in_changes_between_members_as_percent_of_their_mean_size": 88.9}, "RPBE against r²SCAN+rVV10": {"on_each_member's_sign": {"agree": 2, "disagree": 0}, "on_each_pair's_order": {"agree": 1, "disagree": 0}, "mean_difference": 0.28, "mean_absolute_difference_as_percent_of_the_mean_size": 20.5, "mean_absolute_difference_in_changes_between_members_as_percent_of_their_mean_size": 133.3}}}, {"quantity": "the adsorption energy, in eV", "methods_and_checks": ["Plane-wave PAW DFT on slabs in the DFT code, with no zero-point terms. A learned potential proposed the structures, r²SCAN+rVV10 converged them, and any other method is a single point on those. Where 17 saddles from the same search were set against experiments, mostly for small molecules on silicon and metals, r²SCAN+rVV10's energy from the gas was off by 0.38 eV on average (70% of their mean size), and too low in 16. Against seven measured activation energies of eliminations from silanes, halodisilanes and germanes in the gas, r²SCAN+rVV10 with zero-point terms was off by 0.18 eV on average (8%), and missed our mark on the changes between like reactions (0.28 eV off, or about 100% of their mean size). On those molecules ωB97M-V (7%) and CCSD(T) (5%) met our marks. The highest step of one atom's removal didn't predict the measured activation energies of eight whole etches of Si and SiO₂, and missed our mark. Three of those, all by halogens or their atoms, had a stage for which no path to a stable product was found, and the other five were off by 0.8 eV on average (about 80%). RPBE has no dispersion term, so can put a state that dispersion binds, as it does a large adsorbed molecule, far too high. The methods' agreement is therefore also counted without it. A value “on a cluster” is a hybrid's on the slab, corrected to the named method on a cluster that is cut from it, and so isn't independent of that hybrid's."], "members": [{"member": "to *Si (a back bond)", "note": "Its own record lists a doubt.", "r²SCAN+rVV10": -0.23, "CCSD(T) on a cluster": -0.17, "HSE06-D3(BJ)": -0.19, "rev-vdW-DF2": -0.19, "RPBE": 0.04, "ωB97M-V": -0.21}, {"member": "to *SiH (a dimer bond)", "note": "Its own record lists a doubt.", "r²SCAN+rVV10": -0.23, "CCSD(T) on a cluster": -0.18, "HSE06-D3(BJ)": -0.19, "rev-vdW-DF2": -0.19, "RPBE": 0.04, "ωB97M-V": -0.21}], "agreement": {"margin": 0.03, "all methods but CCSD(T) on a cluster and RPBE": {"on_each_member's_sign": {"agree": 2, "disagree": 0}, "on_each_pair's_order": {"agree": 0, "disagree": 0, "too_close_to_tell": 1}}, "all methods": {"on_each_member's_sign": {"agree": 0, "disagree": 2}, "on_each_pair's_order": {"agree": 0, "disagree": 0, "too_close_to_tell": 1}}, "HSE06-D3(BJ) against r²SCAN+rVV10": {"on_each_member's_sign": {"agree": 2, "disagree": 0}, "on_each_pair's_order": {"agree": 0, "disagree": 0, "too_close_to_tell": 1}, "mean_difference": 0.04, "mean_absolute_difference_as_percent_of_the_mean_size": 17.4, "mean_absolute_difference_in_changes_between_members_as_percent_of_their_mean_size": null}, "rev-vdW-DF2 against r²SCAN+rVV10": {"on_each_member's_sign": {"agree": 2, "disagree": 0}, "on_each_pair's_order": {"agree": 0, "disagree": 0, "too_close_to_tell": 1}, "mean_difference": 0.04, "mean_absolute_difference_as_percent_of_the_mean_size": 17.4, "mean_absolute_difference_in_changes_between_members_as_percent_of_their_mean_size": null}, "ωB97M-V against r²SCAN+rVV10": {"on_each_member's_sign": {"agree": 2, "disagree": 0}, "on_each_pair's_order": {"agree": 0, "disagree": 0, "too_close_to_tell": 1}, "mean_difference": 0.02, "mean_absolute_difference_as_percent_of_the_mean_size": 8.7, "mean_absolute_difference_in_changes_between_members_as_percent_of_their_mean_size": null}, "CCSD(T) on a cluster against r²SCAN+rVV10": {"on_each_member's_sign": {"agree": 2, "disagree": 0}, "on_each_pair's_order": {"agree": 0, "disagree": 0, "too_close_to_tell": 1}, "mean_difference": 0.055, "mean_absolute_difference_as_percent_of_the_mean_size": 23.9, "mean_absolute_difference_in_changes_between_members_as_percent_of_their_mean_size": null}, "RPBE against r²SCAN+rVV10": {"on_each_member's_sign": {"agree": 0, "disagree": 2}, "on_each_pair's_order": {"agree": 0, "disagree": 0, "too_close_to_tell": 1}, "mean_difference": 0.27, "mean_absolute_difference_as_percent_of_the_mean_size": 117.4, "mean_absolute_difference_in_changes_between_members_as_percent_of_their_mean_size": null}}}, {"quantity": "the reaction energy, in eV", "methods_and_checks": ["Plane-wave PAW DFT on slabs in the DFT code, with no zero-point terms. A learned potential proposed the structures, r²SCAN+rVV10 converged them, and any other method is a single point on those. Where 17 saddles from the same search were set against experiments, mostly for small molecules on silicon and metals, r²SCAN+rVV10's energy from the gas was off by 0.38 eV on average (70% of their mean size), and too low in 16. Against seven measured activation energies of eliminations from silanes, halodisilanes and germanes in the gas, r²SCAN+rVV10 with zero-point terms was off by 0.18 eV on average (8%), and missed our mark on the changes between like reactions (0.28 eV off, or about 100% of their mean size). On those molecules ωB97M-V (7%) and CCSD(T) (5%) met our marks. The highest step of one atom's removal didn't predict the measured activation energies of eight whole etches of Si and SiO₂, and missed our mark. Three of those, all by halogens or their atoms, had a stage for which no path to a stable product was found, and the other five were off by 0.8 eV on average (about 80%). RPBE has no dispersion term, so can put a state that dispersion binds, as it does a large adsorbed molecule, far too high. The methods' agreement is therefore also counted without it. A value “on a cluster” is a hybrid's on the slab, corrected to the named method on a cluster that is cut from it, and so isn't independent of that hybrid's."], "members": [{"member": "to *Si (a back bond)", "note": "Its own record lists a doubt. It's to the lowest product found. The path's own is -0.51 eV in r²SCAN+rVV10. ", "r²SCAN+rVV10": -0.63, "CCSD(T) on a cluster": -0.53, "HSE06-D3(BJ)": -0.43, "rev-vdW-DF2": -0.55, "RPBE": -0.17, "ωB97M-V": -0.65}, {"member": "to *SiH (a dimer bond)", "note": "Its own record lists a doubt.", "r²SCAN+rVV10": -1.25, "CCSD(T) on a cluster": -1.21, "HSE06-D3(BJ)": -1.08, "rev-vdW-DF2": -1.15, "RPBE": -0.75, "ωB97M-V": -1.29}], "agreement": {"margin": 0.03, "all methods but CCSD(T) on a cluster and RPBE": {"on_each_member's_sign": {"agree": 2, "disagree": 0}, "on_each_pair's_order": {"agree": 1, "disagree": 0}}, "all methods": {"on_each_member's_sign": {"agree": 2, "disagree": 0}, "on_each_pair's_order": {"agree": 1, "disagree": 0}}, "HSE06-D3(BJ) against r²SCAN+rVV10": {"on_each_member's_sign": {"agree": 2, "disagree": 0}, "on_each_pair's_order": {"agree": 1, "disagree": 0}, "mean_difference": 0.185, "mean_absolute_difference_as_percent_of_the_mean_size": 19.7, "mean_absolute_difference_in_changes_between_members_as_percent_of_their_mean_size": 4.8}, "rev-vdW-DF2 against r²SCAN+rVV10": {"on_each_member's_sign": {"agree": 2, "disagree": 0}, "on_each_pair's_order": {"agree": 1, "disagree": 0}, "mean_difference": 0.09, "mean_absolute_difference_as_percent_of_the_mean_size": 9.6, "mean_absolute_difference_in_changes_between_members_as_percent_of_their_mean_size": 3.2}, "ωB97M-V against r²SCAN+rVV10": {"on_each_member's_sign": {"agree": 2, "disagree": 0}, "on_each_pair's_order": {"agree": 1, "disagree": 0}, "mean_difference": -0.03, "mean_absolute_difference_as_percent_of_the_mean_size": 3.2, "mean_absolute_difference_in_changes_between_members_as_percent_of_their_mean_size": 3.2}, "CCSD(T) on a cluster against r²SCAN+rVV10": {"on_each_member's_sign": {"agree": 2, "disagree": 0}, "on_each_pair's_order": {"agree": 1, "disagree": 0}, "mean_difference": 0.07, "mean_absolute_difference_as_percent_of_the_mean_size": 7.4, "mean_absolute_difference_in_changes_between_members_as_percent_of_their_mean_size": 9.7}, "RPBE against r²SCAN+rVV10": {"on_each_member's_sign": {"agree": 2, "disagree": 0}, "on_each_pair's_order": {"agree": 1, "disagree": 0}, "mean_difference": 0.48, "mean_absolute_difference_as_percent_of_the_mean_size": 51.1, "mean_absolute_difference_in_changes_between_members_as_percent_of_their_mean_size": 6.5}}}]}